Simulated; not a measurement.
{"formula": "LiTlNbCl6", "space_group": "P-31c", "property": "effective masses", "method": {"name": "r²SCAN+rVV10 without spin–orbit coupling or phonons, as the bare bands' conductivity masses, averaged over each edge's carriers at 300 K", "program": "The DFT code and BoltzTraP2 26.3.1", "known_error": "We have no test on magnets or on bands as narrow as its holes', whose masses depend strongly on the functional, and whose real carriers often hop as small polarons."}, "notes": ["A carrier's mass is the harmonic mean over directions.", "The distance to the next band is the least at one k-point, among the states within 0.1 eV of the edge.", "A density-of-states mass is that of one band with both spins which would hold as many carriers.", "Spin–orbit coupling on its heavy atoms can change the masses markedly.", "The moments are held in their order, which a real crystal may have lost at 300 K. Another order, even of nearly the same energy, can halve or double a heavy mass.", "The remaining notes are on the crystal's structure and ground state.", "Without a U, the gap in r²SCAN+rVV10 of a compound with moments on an open d shell can be several times too narrow.", "r²SCAN+rVV10 can choose the wrong magnetic order, or give one to a crystal that really has none."], "caution": "Some of these results are doubtful; see the notes after them.", "values": {"electron_mass_mₑ": 1.9, "electron_masses_by_direction_mₑ": {"in the ab plane": 2.5, "along c": 1.2}, "electron_density_of_states_mass_mₑ": 2.6, "effective_density_of_conduction_states_at_300_K_per_cm3": 1.1e+20, "conduction_bottom_at": "M", "distance_to_the_next_conduction_band_of_its_spin_eV": 0.04, "distance_to_the_conduction_bottom_of_the_other_spin_eV": 0.45, "hole_mass_mₑ": 12, "hole_masses_by_direction_mₑ": {"in the ab plane": 22, "along c": 6.5}, "hole_density_of_states_mass_mₑ": 9.5, "effective_density_of_valence_states_at_300_K_per_cm3": 7.3e+20, "valence_top_at": "M", "distance_to_the_next_valence_band_of_its_spin_eV": 0.0, "distance_to_the_valence_top_of_the_other_spin_eV": 1.6}, "structure": {"cell": {"a": 6.508, "c": 13.27}, "sites": [["Li", "2c", "1/3", "2/3", 0.25], ["Tl", "2b", 0, 0, 0], ["Nb", "2d", "2/3", "1/3", 0.25], ["Cl", "12i", 0.0113, 0.3848, 0.6443]], "relaxed_in": "r²SCAN+rVV10", "starting_structure": "a calculated one from the Alexandria database"}, "ground_state": {"method": "r²SCAN+rVV10", "program": "dft", "energy_above_hull_meV_per_atom": 51, "magnetic_order": "ferromagnetic", "kind_of_order_is_decided_in_this_method": false}, "notes_on_the_results": {"notes": ["The gap of these bands, 0.34 eV, is well under HSE06's, 1.49, so their edges may be other states than the real ones, or have other shapes.", "The remaining notes are on the crystal's structure and ground state.", "The magnetic order is undecided, since the lowest states are too close to rank with confidence.", "The gap depends on the order: in r²SCAN+rVV10 and on the same k-points, another state, with opposed spins and no net moment, has a gap that is 0.10 eV wider."]}, "run_times": {"this_property": ["r²SCAN+rVV10 single point with band energies, 5 runs (18 atoms, 96 k-points, spin-polarised): from 22 s (bands at 24 k-points) to 97 s (bands at 320 k-points) on 16 vCPUs (Intel Xeon), summing to 4.4 min.", "BoltzTraP2, band interpolation and Boltzmann transport (18 atoms, 7 bands, 285 irreducible k-points): 4 s on 4 vCPUs (AMD EPYC).", "Together these used 71 vCPU-minutes."]}}